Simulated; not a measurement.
{"formula": "UC10O2N2H10Cl4", "space_group": "P-1", "property": "electric field gradients and quadrupole couplings", "method": {"name": "r²SCAN+rVV10", "program": "dft", "known_error": "In our tests on 74 crystals, 83 quadrupole couplings of various elements lay typically 10% from the measured ones, and within 25% four times in five, though small ones can be far off."}, "notes": ["The gradients are for atoms at rest. Vzz is the tensor's principal value of largest size. A coupling is the size of eQVzz/h, for the isotope's tabulated quadrupole moment Q (Stone, IAEA, INDC(NDS)-0833, 2021). A site's number counts its element's sites in the structure's order. The gradients are calculated with harder PAW data than usual, which can change the gradients at elements other than U by about a tenth.", "Spin–orbit coupling is left out, which can move the gradients at and beside U. In our tests it moved some heavy elements' by next to nothing, and Bi's in Bi₂Se₃ by over half.", "Our tests had no ²H, and no ¹⁴N in a molecule. Where water or a CH₃, NH₃ or NH₄ group turns, a measured coupling is an average, and can be far smaller.", "The remaining notes are on the crystal's structure and ground state.", "In a crystal of molecules, the gap in r²SCAN+rVV10 was typically 35 to 45% narrower than by G₀W₀ in our tests.", "With spin–orbit coupling a gap in r²SCAN+rVV10 is usually too narrow, so it needn't be nearer the real one than the gap without."], "caution": "Some of these results are doubtful; see the notes after them.", "structure": {"cell": {"a": 5.438, "b": 8.581, "c": 8.739, "alpha": 71.08, "beta": 70.86, "gamma": 86.39}, "sites": [["N", "2i", 0.3823, 0.2839, 0.2535], ["H", "2i", 0.1456, 0.4682, 0.172], ["H", "2i", 0.2148, 0.6299, 0.3436], ["H", "2i", 0.2945, 0.7555, 0.4755], ["H", "2i", 0.3543, 0.2227, 0.177], ["H", "2i", 0.3801, 0.896, 0.6596], ["U", "1a", 0, 0, 0], ["C", "2i", 0.265, 0.4261, 0.2539], ["C", "2i", 0.3063, 0.5131, 0.3515], ["C", "2i", 0.418, 0.6981, 0.5513], ["C", "2i", 0.4711, 0.4531, 0.4499], ["C", "2i", 0.4647, 0.7805, 0.6512], ["O", "2i", 0.3265, 0.9437, 0.9228], ["Cl", "2i", 0.0221, 0.926, 0.3171], ["Cl", "2i", 0.1528, 0.3086, 0.9464]], "relaxed_in": "r²SCAN+rVV10", "starting_structure": "a measured one from the Crystallography Open Database"}, "values": {"sites": {"N": {"Vzz_1e21_V_per_m2": 1.41, "asymmetry": 0.26, "isotope": "14N", "quadrupole_coupling_size_MHz": 0.699, "highest_NQR_line_MHz": 0.57}, "H1": {"Vzz_1e21_V_per_m2": 2.54, "asymmetry": 0.07, "isotope": "2H", "quadrupole_coupling_size_MHz": 0.176, "highest_NQR_line_MHz": 0.135}, "H2": {"Vzz_1e21_V_per_m2": 2.63, "asymmetry": 0.08, "isotope": "2H", "quadrupole_coupling_size_MHz": 0.182, "highest_NQR_line_MHz": 0.14}, "H3": {"Vzz_1e21_V_per_m2": 2.6, "asymmetry": 0.08, "isotope": "2H", "quadrupole_coupling_size_MHz": 0.18, "highest_NQR_line_MHz": 0.139}, "H4": {"Vzz_1e21_V_per_m2": 2.92, "asymmetry": 0.12, "isotope": "2H", "quadrupole_coupling_size_MHz": 0.202, "highest_NQR_line_MHz": 0.158}, "H5": {"Vzz_1e21_V_per_m2": 2.59, "asymmetry": 0.06, "isotope": "2H", "quadrupole_coupling_size_MHz": 0.179, "highest_NQR_line_MHz": 0.137}, "U": {"Vzz_1e21_V_per_m2": 73.1, "asymmetry": 0.14, "Vzz_axis": "towards a neighbouring O"}, "C1": {"Vzz_1e21_V_per_m2": -4.0, "asymmetry": 0.93}, "C2": {"Vzz_1e21_V_per_m2": 3.89, "asymmetry": 0.18}, "C3": {"Vzz_1e21_V_per_m2": 3.93, "asymmetry": 0.2}, "C4": {"Vzz_1e21_V_per_m2": 4.21, "asymmetry": 0.29}, "C5": {"Vzz_1e21_V_per_m2": -4.1, "asymmetry": 0.98}, "O": {"Vzz_1e21_V_per_m2": 0.48, "asymmetry": 0.75, "isotope": "17O", "quadrupole_coupling_size_MHz": 0.298, "highest_NQR_line_MHz": 0.082}, "Cl1": {"Vzz_1e21_V_per_m2": -4.75, "asymmetry": 0.91, "isotope": "35Cl", "quadrupole_coupling_size_MHz": 9.39, "highest_NQR_line_MHz": 5.3}, "Cl2": {"Vzz_1e21_V_per_m2": -5.47, "asymmetry": 0.58, "isotope": "35Cl", "quadrupole_coupling_size_MHz": 10.8, "highest_NQR_line_MHz": 5.7}}}, "ground_state": {"method": "r²SCAN+rVV10", "program": "dft", "energy_above_hull_meV_per_atom": 181, "magnetic_order": "none"}, "notes_on_the_results": {"notes": ["Where the asymmetry is near 1, Vzz's sign and axis say little."]}, "run_times": {"this_property": ["r²SCAN+rVV10 single point with electric field gradients (29 atoms, 112 k-points, 800 eV cutoff): 43 s on 16 vCPUs (AMD EPYC)."]}}